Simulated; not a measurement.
{"material": "Y on GaSb(001)", "family": "semiconductors under one contact", "design": {"semiconductor": "GaSb", "face": "(001)", "contact": "Y"}, "name": "Y on GaSb(001)", "semiconductor": "GaSb", "semiconductor_face": "(001)", "contact": "Y", "contact_structure": "hcp", "contact_space_group": "P6_3/mmc", "spin": "none, so any magnetic order is left out", "terminating_element": null, "segregated_element": null, "method": "Periodic cells of alternating semiconductor and contact, each with two interfaces and its own orientation of the contact, which takes the strain. The learned potential PET-MAD chose each cell's endings and arrangement. Our DFT code then relaxed all but the semiconductor's middle in r²SCAN (PAW, 480 eV). A barrier joins r²SCAN's Fermi level to the bulk's HSE06 band edges through the electrostatic potential in that middle, with spin–orbit coupling in the valence edge. It and the interface energy are means of the cell's two interfaces. The interface energy is against the bulk semiconductor and the strained contact, whose strain energy is the learned potential's, at the chemical potentials given, and against the pure element for any added atoms. A relaxation has settled once its forces are under 0.12 eV/Å and the next step promises under 0.03 eV, or once they are under 0.35 eV/Å and two steps have gained under 0.03 eV.", "check_against_measurements": {"summary": "The calculated electron barriers were compared with 84 published values, for cleanly laid metals and a few silicides on 16 semiconductors, and their difference between two semiconductors under one contact was 0.42 eV off (root mean square), or 0.38 eV without two partly finished cases. Diamond, SiC, GaN and ZnO were then set aside, as their barriers had been 0.6 to 1.2 eV off in separate checks of changing the contact, and on the other eleven it was 0.30 eV off, against 0.58 eV for predicting none, with barriers that were 0.16 eV too low on average, and nearly 0.4 eV on ZnS, ZnTe and CdTe. The difference between two contacts on one III–V crystal was worse than predicting none, and so was that between two nitrides or other such compounds on Si or Ge. On Ge, counting a later comparison, six of the seven contacts that were calculated under 0.35 eV measure 0.49 to 0.60. The ordered alloys, InAs, GaSb, AlSb, AlP, BP, BAs, BeTe, CdSe, the polar faces of CdS, compound contacts on any of these but Si and Ge, hole barriers, interface energies and the effect of changing the face are unchecked.", "properties": {"electron barrier": {"bar": "missed, with an error in a change of 0.42 eV, against a bar of 0.40 and 1.50 for predicting no change, once two partly finished cases are counted", "least_change_taken_as_resolved": "0.45 eV"}}, "failed": {"a barrier's change between two contacts on one III–V crystal": "an error in a change of 0.22 eV, against a bar of 0.40 and 0.17 for predicting no change", "a barrier's change between two nitrides or other such compounds on Si or Ge": "an error in a change of 0.36 eV, against a bar of 0.40 and 0.26 for predicting no change"}}, "notes": ["every interface is clean and at 0 K; the search lets the outer 3 to 4 Å of each crystal mix, which for a reactive metal can take up most or all of the contact, as that may be only 11 Å thick", "the search is short and can miss the lowest arrangement, and the barriers have no image lowering or band bending", "VASP supplied the band edges' small steps from the k-mesh to the true extrema, and the spin–orbit shift", "the k-mesh is shifted to leave out the zone's centre, so states at a band's very edge aren't sampled; a negative barrier means that the Fermi level lies in the band, and its size is rough"], "caution": "Some of these results are doubtful; see the notes after them.", "electron_barrier_eV": 0.03, "hole_barrier_eV": 0.5, "hse06_band_gap_eV": 0.54, "interface_energy_J_per_m2": -2.45, "values_are": "means over the cells", "cells_without_a_result": 0, "barrier_standard_error_eV": 0.2, "barrier_standard_error_is": "from the difference between a cell's two interfaces", "chemical_potentials_against_the_elements_eV": {"Ga": -0.23, "Sb": -0.23, "Y": 0.0}, "cells": [{"contact_face": "(0001)", "contact_strains_percent": [-0.1, -3.9], "area_angstrom2": 56.4, "formula": "Ga22Sb25Y25", "electron_barrier_eV": 0.03, "hole_barrier_eV": 0.5, "interface_energy_J_per_m2": -2.45, "rough_electron_barriers_at_the_semiconductors_upper_and_lower_faces_from_the_field_in_its_middle_eV": [-0.17, 0.24], "k_mesh": [6, 4, 1], "largest_force_eV_per_angstrom": 0.086, "relaxation_settled": true, "thickest_mixed_layer_angstrom": 4.6, "contact_atoms": 25, "contact_atoms_over_3.6_angstrom_from_the_semiconductors": 5, "structure_from_the_learned_potential": {"lattice_angstrom": [[4.336, 4.336, 0.0], [-8.672, 4.336, 0.0], [-2.043, 2.602, 37.267]], "species": ["Y", "Y", "Y", "Y", "Y", "Sb", "Sb", "Sb", "Y", "Y", "Y", "Ga", "Sb", "Y", "Y", "Ga", "Ga", "Sb", "Sb", "Sb", "Ga", "Ga", "Ga", "Sb", "Sb", "Sb", "Ga", "Ga", "Ga", "Sb", "Sb", "Sb", "Ga", "Ga", "Ga", "Sb", "Sb", "Sb", "Ga", "Ga", "Ga", "Sb", "Sb", "Sb", "Ga", "Ga", "Ga", "Sb", "Sb", "Sb", "Y", "Y", "Ga", "Ga", "Ga", "Ga", "Y", "Y", "Y", "Sb", "Sb", "Sb", "Y", "Y", "Y", "Y", "Y", "Y", "Y", "Y", "Y", "Y"], "cartesian_positions_angstrom": [[-3.54, 5.56, -15.3], [2.549, 3.97, -14.907], [-0.775, 2.951, -14.954], [0.014, 6.454, -14.928], [-6.883, 4.625, -14.896], [-2.236, 6.531, -12.749], [1.962, 2.267, -12.347], [-2.273, 2.095, -12.318], [-4.511, 4.382, -11.84], [-4.331, 8.619, -11.573], [-0.195, 4.422, -11.598], [-3.079, 5.379, -9.361], [-6.236, 3.564, -9.385], [-2.322, 2.258, -9.183], [-6.532, 6.579, -9.184], [-4.48, 8.763, -8.592], [-0.277, 4.523, -8.65], [-4.312, 6.53, -6.98], [-0.026, 2.318, -6.925], [-0.012, 6.662, -6.938], [-2.168, 2.168, -5.366], [-2.168, 6.504, -5.366], [2.168, 2.168, -5.366], [-2.168, 4.336, -3.833], [-6.504, 4.336, -3.833], [2.168, 4.336, -3.833], [4.336, 4.336, -2.3], [0.0, 4.336, -2.3], [-4.336, 4.336, -2.3], [0.0, 2.168, -0.766], [0.0, 6.504, -0.766], [-4.336, 6.504, -0.766], [-2.168, 6.504, 0.766], [2.168, 2.168, 0.766], [-2.168, 2.168, 0.766], [-6.504, 4.336, 2.3], [2.168, 4.336, 2.3], [-2.168, 4.336, 2.3], [0.0, 4.336, 3.833], [-4.336, 4.336, 3.833], [0.0, 0.0, 3.833], [0.0, 6.504, 5.366], [-4.336, 6.504, 5.366], [0.0, 2.168, 5.366], [2.188, 2.207, 6.934], [-2.177, 2.048, 6.888], [-2.179, 6.624, 6.877], [2.128, 4.325, 8.658], [-2.254, 4.359, 8.346], [-6.525, 4.356, 8.622], [-0.097, 2.183, 9.599], [-0.095, 6.478, 9.774], [-4.324, 7.886, 10.394], [-4.313, 5.316, 10.125], [-1.965, 4.233, 11.063], [-2.207, 1.713, 11.625], [-0.007, 4.733, 13.219], [-4.325, 9.113, 13.181], [-4.204, 4.762, 13.076], [-6.507, 6.885, 13.873], [-2.032, 7.002, 13.94], [-2.149, 2.625, 14.276], [-6.372, 4.755, 16.363], [0.294, 6.483, 16.57], [3.092, 3.975, 16.513], [-0.125, 2.893, 16.498], [-2.832, 5.346, 16.461], [1.656, 2.301, 19.339], [-3.467, 7.534, 19.284], [-0.877, 4.924, 19.458], [-1.849, 1.566, 19.363], [-4.417, 4.145, 19.424]]}, "structure_relaxed_in_r2scan": {"lattice_angstrom": [[4.336, 4.336, 0.0], [-8.672, 4.336, 0.0], [-2.093, 2.621, 37.238]], "species": ["Y", "Y", "Y", "Y", "Y", "Sb", "Sb", "Sb", "Y", "Y", "Y", "Ga", "Sb", "Y", "Y", "Ga", "Ga", "Sb", "Sb", "Sb", "Ga", "Ga", "Ga", "Sb", "Sb", "Sb", "Ga", "Ga", "Ga", "Sb", "Sb", "Sb", "Ga", "Ga", "Ga", "Sb", "Sb", "Sb", "Ga", "Ga", "Ga", "Sb", "Sb", "Sb", "Ga", "Ga", "Ga", "Sb", "Sb", "Sb", "Y", "Y", "Ga", "Ga", "Ga", "Ga", "Y", "Y", "Y", "Sb", "Sb", "Sb", "Y", "Y", "Y", "Y", "Y", "Y", "Y", "Y", "Y", "Y"], "cartesian_positions_angstrom": [[-3.501, 5.498, -15.339], [2.535, 3.949, -14.844], [-0.718, 2.845, -14.855], [-0.004, 6.426, -14.92], [-6.895, 4.62, -14.881], [-2.304, 6.569, -12.773], [1.806, 2.261, -12.38], [-2.371, 2.083, -12.311], [-4.564, 4.417, -11.877], [-4.369, 8.565, -11.543], [-0.347, 4.458, -11.551], [-3.356, 5.702, -9.592], [-6.166, 3.611, -9.373], [-2.327, 2.335, -9.176], [-6.509, 6.62, -9.246], [-4.432, 8.791, -8.556], [-0.083, 4.464, -8.627], [-4.321, 6.557, -6.965], [0.003, 2.324, -6.897], [-0.009, 6.651, -6.927], [-2.168, 2.168, -5.366], [-2.168, 6.504, -5.366], [2.168, 2.168, -5.366], [-2.168, 4.336, -3.833], [-6.504, 4.336, -3.833], [2.168, 4.336, -3.833], [4.336, 4.336, -2.3], [0.0, 4.336, -2.3], [-4.336, 4.336, -2.3], [0.0, 2.168, -0.766], [0.0, 6.504, -0.766], [-4.336, 6.504, -0.766], [-2.168, 6.504, 0.766], [2.168, 2.168, 0.766], [-2.168, 2.168, 0.766], [-6.504, 4.336, 2.3], [2.168, 4.336, 2.3], [-2.168, 4.336, 2.3], [0.0, 4.336, 3.833], [-4.336, 4.336, 3.833], [0.0, 0.0, 3.833], [0.0, 6.504, 5.366], [-4.336, 6.504, 5.366], [0.0, 2.168, 5.366], [2.191, 2.194, 6.965], [-2.179, 2.023, 6.882], [-2.179, 6.621, 6.872], [2.149, 4.314, 8.696], [-2.261, 4.346, 8.323], [-6.517, 4.329, 8.617], [-0.123, 2.242, 9.643], [-0.022, 6.487, 9.743], [-4.259, 7.875, 10.364], [-4.258, 5.31, 10.13], [-1.858, 4.389, 11.011], [-2.212, 1.94, 11.668], [0.026, 4.741, 13.158], [-4.351, 9.111, 13.165], [-4.192, 4.724, 13.06], [-6.509, 6.87, 13.843], [-2.034, 6.99, 13.927], [-2.133, 2.628, 14.29], [-6.415, 4.748, 16.318], [0.279, 6.513, 16.559], [3.068, 4.023, 16.469], [-0.136, 2.928, 16.479], [-2.855, 5.366, 16.441], [1.673, 2.315, 19.277], [-3.421, 7.581, 19.272], [-0.815, 4.988, 19.464], [-1.818, 1.64, 19.335], [-4.382, 4.228, 19.471]]}}], "notes_on_the_results": {"notes": ["in cell 1 the two interfaces together are rich in the semiconductor's anions, as the search could choose among a face's endings and add atoms; a real contact with fewer to draw on could have another barrier", "the chemical potentials given are in the middle of the range that the two crystals allow; the search could add or remove atoms at those, as if from a reservoir, and the interface energy includes what that gained; had the two crystals been their only source, with pure elements left over, the same cells would give about −2.4 J/m², or less if those elements reacted in turn", "at electron barriers under 0.20 eV the Fermi level is inside r²SCAN's own conduction band, whose electrons may hold the barrier up", "in its cell the two crystals have mixed, so the interface isn't abrupt: the barrier there is that of the mixed layer found, and not of the contact's own crystal and face, and the interface energy includes the heat of that reaction, as far as this thin cell and short search let it go", "the calculated gap is 0.2 to 0.4 eV narrower than the measured one"]}, "run_times": ["structure search with the learned potential PET-MAD (72 atoms): 384 s on 16 vCPUs (AMD EPYC).", "r²SCAN relaxation in our DFT code (72 atoms): 98 s on 16 vCPUs (AMD EPYC).", "r²SCAN single point in our DFT code (72 atoms): 369 s on 16 vCPUs (AMD EPYC)."]}